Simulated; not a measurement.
{"title": "On ZnF₂(110), one Zn atom takes 1 HCOO in exchange for the surface's halide", "sort": "ligand exchange", "process": "A model of a step in thermal atomic layer etching. Materials and reagents are varied systematically, so this pair needn't be a known or workable etch.", "surface": "ZnF₂(110). The reacting atom is one of the top Zn atoms, chosen for its low coordination. It starts with 5 F as neighbours, of which no F is terminal.", "notation": "Each energy is that of its equation's right side less the left, so it's negative where energy is released. What isn't in square brackets is a gas.", "series": [{"series": "On fluorides and fluorinated surfaces, a metal atom takes 1 HCOO in exchange for the surface's halide", "what_changes": "the surface", "here": "ZnF₂(110)"}, {"series": "On the (110) face of a rutile difluoride, a metal atom takes 1 HCOO in exchange for the surface's halide", "what_changes": "the compound", "here": "ZnF₂"}, {"series": "On ZnF₂(110), one Zn atom takes 1 of an anionic ligand in exchange for the surface's halide", "what_changes": "the ligand", "here": "HCOO"}, {"series": "On ZnF₂(110), one Zn atom takes one HCOO after another", "what_changes": "their number", "here": 1}], "method": {"slab": "The slab was cut from the crystal, at r²SCAN+rVV10's lattice, as a stoichiometric and nonpolar one whose ending the learned potential PET-MAD chose. Both its sides were relaxed in r²SCAN+rVV10 before its lowest atoms were held. For this record DFT relaxed all but the 40 held atoms of the slab's 144 (Zn₄₈F₉₆), in a periodic cell of 13.24 by 14.13 Å at 62° (1.65 nm²) that is 30 Å high.", "dft": "Plane-wave PAW DFT in our DFT code, with a cutoff of 570 eV (around which the plane waves fade out), the Γ point alone, Gaussian smearing of 0.02 eV and a dipole correction. Each gas is one molecule in a box, at the same cutoff. Structures were converged on r²SCAN+rVV10's own forces, to 0.03 eV/Å unless a doubt says otherwise, by our optimiser, in which a learned potential only chooses the next point. Each energy is then a single point with a search for lower electronic states, magnetic ones included. The values in HSE06-D3(BJ), rev-vdW-DF2, RPBE and ωB97M-V are such single points on r²SCAN+rVV10's structures, and not those methods' own minima or saddles. RPBE has no dispersion term, so can put a state that dispersion binds, as it does a large adsorbed molecule, far too high.", "search": "Each changed surface was searched with the potential PET-MAD-S 1.6, learned from r²SCAN without spin, with D3(BJ) added, in 144 to 624 relaxations from random starts, short hot dynamics, ligands placed anew and hops of anions. Only forms in which every ligand is whole and bonded to the reacting atom, and no other metal atom has moved by over 1.6 Å, were counted. Those counts include a deeper search, from new starts and with more moves of anions, for the surface without its Zn atom and 2 F. The vacancy was also searched without the limit on moves. Molecules' shapes and spins were searched with the learned potential OrbMol-v2. DFT relaxed the lowest one or few of each, and its own lowest is given. A lower form may exist.", "crystal": "The bulk crystal is ZnF₂ in the space group P4_2/mnm, relaxed in r²SCAN+rVV10, with a 5×5×7 mesh of k-points."}, "known_errors": ["This sort missed our check against the temperatures at which chlorosilanes and TiCl₄ begin to etch fluoride powders, which tests only an order. Over 17 cases, the energy of an atom's whole removal from one flat face in r²SCAN+rVV10 put 28 of 38 like pairs (74%) in the measured order, where the mark was 75% and chance gives 50%. Those cases rest on seven slabs, and no other ligand or sort of surface was tested.", "A search with twice the effort and another seed led DFT to a form of one of the changed surfaces over 0.1 eV lower in 11 of 46 repeated cases (by up to 1.33 eV). Those repeats were made without any deeper search. On halides, slabs with 1.5 to 2.1 times the atoms changed 12 cases' energies by 0.076 eV on average (2.1% of their mean size), and by at most 0.22. VASP, on the same structures and where it found the same total moments, changed 26 cases' energies by 0.035 eV on average (1.3% of their mean size), and by at most 0.18. A finer k-mesh changed 24 cases' energies by 0.007 eV on average (0.2% of their mean size), and by at most 0.08.", "With two or more ligands on the atom, one search alone can miss a far lower form. ", "Molecules and crystals passed our check of the changes between like cases, against measured or tabulated enthalpies, which include the vibrations that these energies lack. r²SCAN+rVV10's mean errors, with their shares of the enthalpies' mean size, were 0.17 eV (5%) for 19 sublimations of halides, 0.10 eV (9%) for 13 gaseous dimers and adducts, 0.31 eV (33%) for 9 gas reactions that each exchange two to four F for Cl (half of it from InF₃ alone) and 0.33 eV (35%) for 4 reactions that form gaseous acetylacetonates. In the first two groups its values mostly lie above the enthalpies. On r²SCAN+rVV10's structures the four shares were 4, 8, 50 and 52% in HSE06-D3(BJ); 11, 10, 39 and 46% in rev-vdW-DF2; 43, 42, 41 and 53% in RPBE; 4, 5, 35 and 24% in ωB97M-V.", "Energies are electronic ones, extrapolated to no smearing, with no zero-point, thermal or entropy terms and no spin–orbit coupling. They hold for this slab and coverage, and the slab's size wasn't varied for this case.", "These are differences between minima. No barrier was calculated, nor any decomposition of the ligands, and each gas is the one written molecule, though some would condense or form larger ones."], "values": [{"quantity": "energy to take up the last ligand from its acid", "definition": "[the starting surface] + HCOOH → [the surface with 1 HCOO on its Zn atom and 1 F fewer] + HF", "eV": {"r²SCAN+rVV10": -0.61, "HSE06-D3(BJ)": -0.54, "rev-vdW-DF2": -0.49, "RPBE": -0.02, "ωB97M-V": -0.62}, "agreement": "The 4 methods with dispersion agree on the sign, and span 0.13 eV, or 21% of r²SCAN+rVV10's value."}, {"quantity": "energy for the atom to leave with its ligands", "definition": "[the surface with 1 HCOO on its Zn atom and 1 F fewer] → [the surface without its Zn atom and 2 F] + ZnF(HCOO)", "eV": {"r²SCAN+rVV10": 4.47, "HSE06-D3(BJ)": 3.95, "rev-vdW-DF2": 3.5, "RPBE": 1.83, "ωB97M-V": 4.29}, "agreement": "The 4 methods with dispersion agree on the sign, and span 0.97 eV, or 22% of r²SCAN+rVV10's value. RPBE, without dispersion, has the same sign as r²SCAN+rVV10."}, {"quantity": "energy for the atom to leave as its plain halide", "definition": "[the starting surface] → [the surface without its Zn atom and 2 F] + ZnF₂", "eV": {"r²SCAN+rVV10": 4.03, "HSE06-D3(BJ)": 3.59, "rev-vdW-DF2": 3.09, "RPBE": 1.83, "ωB97M-V": 3.85}, "agreement": "The 4 methods with dispersion agree on the sign, and span 0.94 eV, or 23% of r²SCAN+rVV10's value. RPBE, without dispersion, has the same sign as r²SCAN+rVV10."}, {"quantity": "energy of the whole removal from this site", "definition": "[the starting surface] + HCOOH → [the surface without its Zn atom and 2 F] + ZnF(HCOO) + HF", "eV": {"r²SCAN+rVV10": 3.85, "HSE06-D3(BJ)": 3.41, "rev-vdW-DF2": 3.0, "RPBE": 1.81, "ωB97M-V": 3.67}, "agreement": "The 4 methods with dispersion agree on the sign, and span 0.85 eV, or 22% of r²SCAN+rVV10's value. RPBE, without dispersion, has the same sign as r²SCAN+rVV10."}, {"quantity": "energy of the vacancy's healing", "definition": "[the surface without its Zn atom and 2 F] → [the surface without its Zn atom and 2 F, with its other metal atoms free to change sites]", "eV": {"HSE06-D3(BJ)": -0.65, "rev-vdW-DF2": -0.64, "RPBE": -0.57, "ωB97M-V": -0.68}}, {"quantity": "energy of the whole removal from the bulk crystal", "definition": "[one Zn atom's share of the bulk crystal] + HCOOH → ZnF(HCOO) + HF", "eV": {"r²SCAN+rVV10": 2.68, "HSE06-D3(BJ)": 2.4, "rev-vdW-DF2": 2.08, "RPBE": 1.25, "ωB97M-V": 2.54}, "agreement": "The 4 methods with dispersion agree on the sign, and span 0.60 eV, or 22% of r²SCAN+rVV10's value. RPBE, without dispersion, has the same sign as r²SCAN+rVV10."}], "notes": ["The energies of leaving and removal are to the vacancy at the atom's own site. Adding the energy of healing gives them once its neighbours have moved."], "states": {"about": "All of these are r²SCAN+rVV10's, unless a key names another method. An atom's number is its place in the cell, and a bonded neighbour is any atom within about 1.3 times the sum of the covalent radii. A slab's gap and edges are those of the whole thin slab at its k-points, surface states and underside included, so they aren't the material's own. Where a molecule has no bound empty level, its LUMO is a state of its box. The dipole is the whole cell's, and is positive where its positive end is on top. Numbers differ from state to state. Positions are those of the reacting atom, its ligands and their bonded neighbours, or of the atoms around a vacancy, with the vacuum along +z.", "each": [{"state": "the starting surface", "formula": "Zn₄₈F₉₆", "bonded_neighbours_Å": {"Zn43": "F87 1.96, F100 2.00, F120 2.00, F97 2.00, F123 2.00"}, "bonds_that_tie_it_to_the_surface_Å": {"Zn43": [1.96, 2.0, 2.0, 2.0, 2.0]}, "bader_charges_e": {"Zn43": 1.52}, "gap_eV": {"r²SCAN+rVV10": 3.79, "HSE06-D3(BJ)": 5.55}, "band_edges_from_the_vacuum_eV": {"r²SCAN+rVV10": {"highest_filled": -8.34, "lowest_empty": -4.55}, "HSE06-D3(BJ)": {"highest_filled": -9.63, "lowest_empty": -4.08}}, "dipole_e_Å": -0.05, "positions_Å": "Zn43 9.98 6.24 13.81; F87 9.83 6.24 11.85; F97 11.22 4.68 13.87; F100 11.22 7.80 13.88; F120 8.77 4.68 14.12; F123 8.77 7.80 14.12"}, {"state": "the surface with 1 HCOO on its Zn atom and 1 F fewer", "formula": "Zn₄₈CHO₂F₉₅", "other_starts_relaxed_by_dft_lie_higher_by_eV": [0.1, 0.41, 0.49], "bonded_neighbours_Å": {"Zn43": "O144 1.99, F87 2.04, F120 2.05, F123 2.05, F97 2.10, F100 2.10"}, "bonds_that_tie_it_to_the_surface_Å": {"Zn43": [2.04, 2.05, 2.05, 2.1, 2.1]}, "ligands'_bonds_to_metal_atoms_Å": ["HCOO: O144–Zn43 1.99, O146–Zn22 2.09, O146–Zn24 2.10"], "rise_from_its_starting_place_Å": 0.15, "bader_charges_e": {"Zn43": 1.51, "O144": -1.23, "O146": -1.28}, "gap_eV": {"r²SCAN+rVV10": 3.82, "HSE06-D3(BJ)": 5.5}, "band_edges_from_the_vacuum_eV": {"r²SCAN+rVV10": {"highest_filled": -8.04, "lowest_empty": -4.22}, "HSE06-D3(BJ)": {"highest_filled": -9.23, "lowest_empty": -3.73}}, "dipole_e_Å": 0.26, "positions_Å": "Zn22 13.29 4.65 13.87; Zn24 13.29 7.84 13.87; Zn43 10.08 6.24 13.96; F87 9.84 6.24 11.94; F97 11.28 4.55 13.61; F100 11.28 7.93 13.61; F120 8.79 4.65 14.11; F123 8.79 7.83 14.11; O144 10.82 6.24 15.81; C145 12.04 6.24 16.06; O146 12.99 6.24 15.20; H147 12.34 6.25 17.11"}, {"state": "HCOOH", "formula": "CH₂O₂", "bonded_neighbours_Å": {"H1": "O2 0.97"}, "bader_charges_e": {"H1": 0.59, "O4": -1.21}}, {"state": "HF", "formula": "HF", "bonded_neighbours_Å": {"H1": "F2 0.92"}, "bader_charges_e": {"H1": 0.72, "F2": -0.72}}, {"state": "the surface without its Zn atom and 2 F", "formula": "Zn₄₇F₉₄", "other_starts_relaxed_by_dft_lie_higher_by_eV": [0.1, 0.11], "bonded_neighbours_Å": {"F86": "Zn15 1.92, Zn17 1.93", "F96": "Zn42 1.90, Zn22 1.92", "F99": "Zn24 1.90, Zn43 1.91", "F119": "Zn42 1.91, Zn36 1.92", "Zn43": "F128 1.88, F99 1.91, F90 1.99, F124 2.08, F102 2.10", "Zn36": "F131 1.91, F119 1.92, F121 1.96, F118 2.06, F120 2.14", "Zn38": "F128 1.93, F132 1.93, F131 1.95, F123 2.15, F122 2.17, F121 2.22", "Zn22": "F127 1.92, F96 1.92, F97 1.97, F94 2.00, F95 2.18"}, "gap_eV": {"r²SCAN+rVV10": 3.79, "HSE06-D3(BJ)": 5.56}, "dipole_e_Å": 0.13, "positions_Å": "Zn22 13.20 4.50 13.74; Zn36 6.74 4.86 13.82; Zn38 6.72 7.88 14.09; Zn43 10.00 9.27 13.84; F86 9.79 6.23 11.87; F96 11.29 4.52 13.95; F99 11.41 7.98 13.91; F119 8.34 4.06 14.52"}, {"state": "ZnF(HCOO)", "formula": "ZnCHO₂F", "bonded_neighbours_Å": {"Zn1": "F2 1.74, O3 2.01, O5 2.01, C4 2.31"}, "bader_charges_e": {"Zn1": 1.34, "F2": -0.7, "O3": -1.21, "O5": -1.21}, "homo_lumo_gap_eV": {"r²SCAN+rVV10": 5.83, "HSE06-D3(BJ)": 7.09}, "positions_Å": "Zn1 8.24 9.16 8.47; F2 8.49 10.56 9.47; O3 7.13 8.29 7.04; C4 7.91 7.30 7.14; O5 8.86 7.32 7.97; H6 7.75 6.42 6.51"}, {"state": "ZnF₂", "formula": "ZnF₂", "bonded_neighbours_Å": {"Zn1": "F3 1.71, F2 1.71"}, "bader_charges_e": {"Zn1": 1.36, "F3": -0.68}}, {"state": "the surface without its Zn atom and 2 F, with its other metal atoms free to change sites", "formula": "Zn₄₇F₉₄", "other_starts_relaxed_by_dft_lie_higher_by_eV": [0.11], "bonded_neighbours_Å": {"Zn38": "F122 1.93, F86 1.97, F96 2.01, F120 2.03, F131 2.03", "F86": "Zn38 1.97, Zn15 2.03, Zn17 2.03", "F96": "Zn42 1.98, Zn38 2.01, Zn22 2.12", "F120": "Zn24 2.03, Zn43 2.03, Zn38 2.03", "Zn43": "F122 1.93, F90 1.97, F101 2.01, F120 2.03, F123 2.03", "Zn42": "F82 1.96, F96 1.98, F115 2.00, F93 2.01, F131 2.02", "Zn24": "F128 1.94, F127 1.94, F120 2.03, F98 2.03, F99 2.14, F97 2.14", "Zn36": "F119 1.88, F130 1.91, F117 2.01, F118 2.07, F131 2.07"}, "gap_eV": {"r²SCAN+rVV10": 3.79, "HSE06-D3(BJ)": 5.55}, "dipole_e_Å": 0.3}]}, "run_times": ["r²SCAN+rVV10 relaxation in our DFT code, with the learned potential PET-MAD choosing the steps, 10 runs (141 to 147 atoms): 34 to 107 s each on 16 vCPUs (AMD EPYC, Intel Xeon).", "r²SCAN+rVV10 single point in our DFT code, with a search for lower electronic states, 10 runs (141 to 147 atoms): 64 to 344 s each on 16 vCPUs (AMD EPYC, Intel Xeon).", "search for low forms with the learned potential PET-MAD and D3(BJ), 4 runs (141 to 147 atoms): 1,285 to 4,785 s each on 16 vCPUs (AMD EPYC, Intel Xeon).", "search for low forms with the learned potential PET-MAD and D3(BJ), 2 runs (141 to 144 atoms): 1,988 to 2,667 s each on 32 vCPUs (AMD EPYC, Intel Xeon).", "rev-vdW-DF2 single point in our DFT code, with a search for lower electronic states, 4 runs (141 to 147 atoms): 45 to 177 s each on 16 vCPUs (AMD EPYC, Intel Xeon).", "RPBE single point in our DFT code, with a search for lower electronic states, 4 runs (141 to 147 atoms): 33 to 69 s each on 16 vCPUs (AMD EPYC, Intel Xeon).", "HSE06-D3(BJ) single point in our DFT code, with a search for lower electronic states, 2 runs (141 to 144 atoms): 16 to 18 s each on one H200.", "ωB97M-V single point in our DFT code, with a search for lower electronic states, 2 runs (141 to 144 atoms): 42 to 44 s each on one H200.", "HSE06-D3(BJ) single point in our DFT code, with a search for lower electronic states (147 atoms): 609 s on 16 vCPUs (Intel Xeon).", "ωB97M-V single point in our DFT code, with a search for lower electronic states (147 atoms): 2,114 s on 16 vCPUs (Intel Xeon).", "search for a molecule's low forms with the learned potential OrbMol-v2, 4 runs (2 to 6 atoms): 10 to 16 s each on 8 vCPUs (AMD EPYC, Intel Xeon).", "r²SCAN+rVV10 relaxation of a molecule in our DFT code, with the learned potential OrbMol-v2 choosing the steps, 4 runs (2 to 6 atoms): 12 to 19 s each on 16 vCPUs (AMD EPYC).", "r²SCAN+rVV10 single point of a molecule in our DFT code, with a search for lower electronic states, 4 runs (2 to 6 atoms): 30 to 40 s each on 8 vCPUs (AMD EPYC).", "rev-vdW-DF2 single point of a molecule in our DFT code, with a search for lower electronic states, 4 runs (2 to 6 atoms): 16 to 41 s each on 8 vCPUs (AMD EPYC, Intel Xeon).", "RPBE single point of a molecule in our DFT code, with a search for lower electronic states, 4 runs (2 to 6 atoms): 9 to 14 s each on 8 vCPUs (AMD EPYC).", "HSE06-D3(BJ) single point of a molecule in our DFT code, with a search for lower electronic states, 3 runs (2 to 5 atoms): 19 to 28 s each on 8 vCPUs (AMD EPYC).", "ωB97M-V single point of a molecule in our DFT code, with a search for lower electronic states, 3 runs (2 to 5 atoms): 60 to 72 s each on 8 vCPUs (AMD EPYC).", "ωB97M-V single point in our DFT code, with a search for lower electronic states (141 atoms): 42 s on one H100.", "HSE06-D3(BJ) single point of a molecule in our DFT code, with a search for lower electronic states (6 atoms): 10 s on one H100.", "ωB97M-V single point of a molecule in our DFT code, with a search for lower electronic states (6 atoms): 22 s on one H200.", "HSE06-D3(BJ) single point in our DFT code, with a search for lower electronic states (141 atoms): 18 s on one H100.", "r²SCAN+rVV10 single point of the bulk crystal in our DFT code, with a search for lower electronic states (6 atoms): 3 s on 16 vCPUs (AMD EPYC).", "rev-vdW-DF2 single point of the bulk crystal in our DFT code, with a search for lower electronic states (6 atoms): 4 s on 16 vCPUs (AMD EPYC).", "RPBE single point of the bulk crystal in our DFT code, with a search for lower electronic states (6 atoms): 3 s on 16 vCPUs (AMD EPYC).", "HSE06-D3(BJ) single point of the bulk crystal in our DFT code, with a search for lower electronic states (6 atoms): 47 s on 16 vCPUs (AMD EPYC).", "ωB97M-V single point of the bulk crystal in our DFT code, with a search for lower electronic states (6 atoms): 15 s on one H200."]}